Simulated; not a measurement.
{"formula": "InP", "space_group": "P6_3mc", "property": "point defect", "of": {"defect": "P vacancy"}, "method": {"name": "DD-RSH-CAM supercell at one k-point, with the atoms held where r²SCAN+rVV10 left them after a search in PBEsol, and corrected for its size", "program": "VASP 6.6.1, with our DFT code for the band gap and the permittivities, and pydefect 0.10.1 for the correction", "known_error": "Seven anion vacancies' levels were 0.2 eV from measured ones on average."}, "notes": ["Charges from +3 to −3 were calculated, in a supercell of 48 atoms whose images lie 10.8 Å apart. There, at one mean-value k-point, away from Γ, VASP relaxed 20 defect structures with PBEsol, and then, with r²SCAN+rVV10, the best at each charge that the defect held. A relaxation stops, often at its first step in the second functional, once it is predicted to gain under 4 meV more in the first or 8 meV in the second, and that gain is counted. One that runs out of steps may have up to 50 meV left. The size correction (after Kumagai and Oba) uses a static permittivity of 11.8 to 12.5 by axis.", "The remaining notes are on the crystal's structure and ground state.", "The gap in r²SCAN+rVV10 is typically 20 to 30% too narrow, by our tests."], "caution": "Some of these results are doubtful; see the notes after them.", "structure": {"cell": {"a": 4.155, "c": 6.82}, "sites": [["In", "2b", "1/3", "2/3", 0], ["P", "2b", "1/3", "2/3", 0.3745]], "relaxed_in": "r²SCAN+rVV10", "starting_structure": "a calculated one from the Open Quantum Materials Database"}, "values": {"host_band_gap_eV": 1.54, "stable_charges": [3, 1, -1], "further_charges_may_be_stable": true, "transition_levels": [{"charges": "+3/+1", "above_valence_band_eV": 0.1, "below_conduction_band_eV": 1.44}, {"charges": "+1/-1", "above_valence_band_eV": 1.07, "below_conduction_band_eV": 0.47}]}, "ground_state": {"method": "r²SCAN+rVV10", "program": "our DFT code", "energy_above_hull_meV_per_atom": 0, "magnetic_order": "none"}, "notes_on_the_results": {"notes": ["VASP then ran DD-RSH-CAM on seven of the defect's structures and on the perfect cell, with the atoms held. Those are the states that were stable in r²SCAN or might become so, and the hybrid hasn't tested any other charge. The valence-band top is the perfect cell's highest level, moved by r²SCAN's step from its k-point to the true top, and the gap of 1.5 eV is DD-RSH-CAM's by our DFT code. DD-RSH-CAM's share of exact exchange falls from 100% at short range to 11% at long range, which is the inverse of the crystal's electronic permittivity, and is half way between at 0.4 Å.", "As the Fermi level rises through the gap, the defect's charge goes from +3 to +1, then −1. (+3/+1) lies 0.10 eV above the valence-band top and 1.44 eV below the conduction-band bottom. It takes more than one electron at once (negative U), and there the charge +2 lies 0.18 eV higher. (+1/−1) lies 1.07 eV above the valence-band top and 0.47 eV below the conduction-band bottom. It takes more than one electron at once, but there the charge 0 lies 0.05 eV higher, so near that a negative U isn't shown.", "Counting from the valence-band top, the study from r²SCAN+rVV10's energies, in HSE06's gap of 1.5 eV, has (+1/−1) at 0.91 eV. That puts (+1/−1) 0.57 eV below HSE06's conduction-band bottom.", "At a charge of +3, its 4 nearest In (at first 2.55 Å away) move about 0.55 Å outwards. At a charge of +1, its 4 nearest In (at first 2.55 Å away) move by up to 0.3 Å outwards and 0.4 Å inwards. At a charge of −1, its 4 nearest In (at first 2.55 Å away) move about 0.35 Å inwards.", "That near the valence-band top, and at so high a charge, (+3/+1) may not lie in the gap at all, given the error of the correction for the cell's size.", "Another form of this crystal is 5 meV per atom lower, so this one may be unstable to a distortion that this supercell can't hold."]}, "run_times": {"this_property": ["Our DFT code, r²SCAN DFPT permittivity and Born charges with their ground state (4 atoms, 320 k-points, 847-point k-mesh for the density and further k-points of its own for the field's response): 66 s on 4 vCPUs (AMD EPYC).", "Our DFT code, RPA@r²SCAN dielectric matrix at one q-point with its ground state (4 atoms, 2×2×2 k-mesh, 915 empty bands, 150 eV screening cutoff): 6 s on 16 vCPUs (AMD EPYC).", "Our DFT code, DD-RSH-CAM single point (4 atoms, 196 k-points): 14 s on 16 vCPUs (AMD EPYC).", "Our DFT code, r²SCAN single point, 2 runs (4 atoms): 5 s (144 k-points) and 6 s (486 k-points) on 4 vCPUs (AMD EPYC).", "Our DFT code, r²SCAN single point with band energies, 3 runs (4 atoms): from 6 s (245 k-points, bands at 4 k-points) to 9 s (144 k-points, bands at 3 k-points) on 4 vCPUs, summing to 23 s.", "Our DFT code, HSE06 single point (4 atoms, 196 k-points): 13 s on 16 vCPUs (AMD EPYC).", "Our DFT code, r²SCAN DFPT Γ-point phonons, permittivity and Born charges with their ground state (4 atoms, 320 k-points, 847-point k-mesh for the density and further k-points of its own for the field's response): 73 s on 4 vCPUs (AMD EPYC).", "pydefect, finite-size charge corrections, 29 runs: 2 to 3 s each on 4 vCPUs, summing to 79 s.", "Its runs, timed or not, include those on the perfect crystal, and the semilocal search for the defect's structures."]}}